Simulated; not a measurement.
{"formula": "Ru2Si3", "space_group": "Pbcn", "property": "pair of antisites", "of": {"defect": "Ru and Si on each other's sites", "charge": 0}, "method": {"name": "r²SCAN supercell, relaxed in a fixed cell", "program": "dft", "known_error": "It wasn't checked against measurement; in seven tests a larger cell changed it by up to 0.34 eV, and may change it by more where the two atoms aren't neighbours or leave their sites."}, "notes": ["Two nearby atoms of unlike elements, from among Ru and Si, were exchanged in a supercell of 80 atoms that repeats every 10.5 Å, and all atoms were relaxed in the fixed cell.", "Only the neutral defect was calculated, though in a crystal with a gap a charged one may cost less.", "An element's sites are numbered in the order in which the structure lists them.", "The remaining notes are on the crystal's structure and ground state.", "In an intermetallic compound, boride, carbide or silicide of a transition metal, the gap in r²SCAN can be too wide as well as too narrow."], "caution": "The crystal's structure or ground state is in some doubt; see the notes after the results.", "values": {"energy_to_exchange_two_nearby_atoms_eV": 3.98}, "structure": {"cell": {"a": 11.084, "b": 8.946, "c": 5.536}, "sites": [["Ru", "4c", 0, 0.0399, 0.25], ["Ru", "4c", 0, 0.5761, 0.25], ["Ru", "8d", 0.2456, 0.1877, 0.2372], ["Si", "8d", 0.0739, 0.2062, 0.9428], ["Si", "8d", 0.1328, 0.3972, 0.3964], ["Si", "8d", 0.1792, 0.0631, 0.5869]], "relaxed_in": "r²SCAN", "starting_structure": "a calculated one from the Materials Project"}, "ground_state": {"method": "r²SCAN", "program": "dft", "energy_above_hull_meV_per_atom": 0, "magnetic_order": "none"}, "notes_on_the_results": {"notes": ["The cheapest pair that stays exchanged is Ru2–Si1 (2.37 Å), whose exchange takes 3.98 eV.", "The mean distance to the atoms that were nearest to each site goes from 2.38 to 2.56 Å with Si on Ru2's site (1 Ru and 5 Si, which end at 2.28 to 3.27 Å) and from 2.50 to 2.90 Å with Ru on Si1's site (4 Ru and 2 Si, which end at 2.30 to 3.24 Å). The distances that shorten by 0.4 Å or more, to under 3.6 Å, are 1 Ru–Si from 2.99 to 2.39 Å, 3 Ru–Si from 3.08 to 2.64 Å, 1 Ru–Ru from 3.89 to 2.97 Å, 1 Si–Si from 2.99 to 2.48 Å, 1 Ru–Si from 3.61 to 2.88 Å, 1 Ru–Ru from 3.81 to 3.33 Å and 5 more, which may include new bonds. Besides, 2 Si and 1 Ru move by 0.7 to 0.9 Å.", "The crystal's gap in r²SCAN is 0.66 eV, and the swap leaves no level deep in it, and no free electrons or holes.", "A learned potential (PET-OMat) gave DFT its first guesses, and found no other low minimum by pushing the atoms around this pair, leaving aside any in which it goes back. Also relaxed: Ru2–Si2 (2.32 Å), 0.01 eV higher; Ru1–Si1 (2.40 Å), 0.68 eV higher; Ru3–Si3 (2.50 Å), 1.02 eV higher; Ru3–Si3 (2.35 Å), 1.17 eV higher; Ru1–Si3 (2.73 Å), 1.97 eV higher. Ru1–Si3 (2.37 Å) doesn't count, since on relaxing one of the two atoms goes back to its own site. Ru1–Si3 (2.73 Å), which is much dearer, fails a check, so its own energy is unsure. Of the 26 atoms over 5.0 Å away, it moves 1 by more than the 0.5 Å that is allowed. The largest such move is Si's 0.50 Å, so the supercell may be too small for it, or the crystal unstable. Further pairs were relaxed only with that potential, which puts Ru2–Si2 (2.46 Å), Ru3–Si1 (2.51 Å), Ru1–Si1 (2.58 Å) and 6 more higher, though it can misrank them, but can't rule out Ru3–Si3 (2.52 Å) and Ru3–Si2 (2.42 Å).", "The remaining notes are on the crystal's structure and ground state.", "Learned potentials relaxed some other structures of this formula and put them higher, and DFT didn't calculate them, so one may still be lower."]}, "run_times": {"this_property": ["The learned potential PET-OMat, relaxations of a supercell with an antisite pair, 2 runs (80 atoms): 70 s (1 defect position) and 2.1 min (17 defect positions) on 16 vCPUs (AMD EPYC).", "r²SCAN relaxation in a fixed cell, 9 runs (80 atoms, 8 k-points): from 49 s (5 steps) to 2.4 min (11 steps) on 16 vCPUs (AMD EPYC), summing to 11 min.", "r²SCAN single point, 18 runs: from 21 s (40 atoms, 96 k-points) to 3.6 min (80 atoms, 8 k-points, spin-polarised) on 16 vCPUs (AMD EPYC), summing to 29 min.", "r²SCAN single point (40 atoms, 16 k-points): 20 s on 4 vCPUs (AMD EPYC).", "Together these used 12 vCPU-hours.", "Its runs, timed or not, include those on the perfect crystal."]}}